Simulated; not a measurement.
{"film": "amorphous In–Ga–Zn oxide (In:Ga:Zn = 3:1:1)", "defect": "one added H", "method": "Plane-wave PAW DFT in VASP 6.6.1, with the potentials In_d, Ga_d_GW, Zn, O and H, at 450 eV, in a periodic amorphous cell of about 72 metal atoms, made self-consistent at the one k-point (¼, ¼, ¼). Each run begins with a rough one in PBEsol, which in a charged cell gives a BRMIX warning, as it starts from neutral atoms. Every run is a single point at a structure that r²SCAN relaxed in our DFT code, in a cell that a learned potential had quenched. A defect's structure is a minimum from a search about one site. It needn't be the lowest there, nor its charge the stable one. The cell has one defect for about 100 O, and a uniform background cancels any charge. Its O are matched to the perfect film's by the least movement, which also names any vacant site, and a distance from the defect is from the nearest of that site and its H. r²SCAN and LAK are meta-GGAs, and HSE06 is a screened hybrid. A quadrupole coupling, as NMR sees it, is C_Q = eQV_zz/h, where V_zz is the largest principal value in size of the electric field gradient at the nucleus, with the atoms at rest and no spin. η is that tensor's asymmetry, from 0 to 1, and near 1 the sign of C_Q means little. Q is 2.85783 for ²H, −25.58 for ¹⁷O, 772 for ¹¹⁵In, 107 for ⁷¹Ga and 122 for ⁶⁷Zn, in mb (Pyykkö, Mol. Phys. 116, 1328, 2018), the last good to 8%. The cores are frozen, so their polarisation is left out. The atoms described are any H, any hydroxyl's O, the nearest metal to any H on metal and, where electrons are trapped, the nearby metal or pair of metals whose spheres gain most s electrons in r²SCAN. Beside an H, those must also match the metals that hold the electrons in our DFT code. If that leaves no O or no metal, the most changed one is added, which is that within 4 Å whose 1s level the defect moves most, up or down. In, Ga and Zn count as bonded to O within 2.65, 2.35 and 2.5 Å, and to H within 2.45, 2.2 and 2.25, and H to O within 1.3.", "film's_making": "The film is modelled by 8 cubic, periodic and stoichiometric cells of 168 atoms, with no surface and no hydrogen of their own. A learned potential cooled each from a melt, at 10 K/ps from 1,900 to 700 K, at no pressure. r²SCAN relaxed the cells to zero pressure, though a cube keeps a shear stress of about 1 GPa, and aged them: it put a vacancy (neutral, and +2) or a proton at each O, or a hydride beside each metal atom, relaxed, undid that and relaxed again, and kept any form that was over 0.04 eV lower with no O–O or metal–metal bond. A wider search can still find lower ones. A sputtered or ALD film isn't made so, and its structure may differ.", "known_errors": "Against PySCF's r²SCAN with all electrons in 11 small molecules, the gradients at In, Ga and Zn were on average 10 to 12% too small with the usual potentials, and 2 to 4% with semicore ones, which free the next s and p shells. With either they were about 4% too small at O, and 3% too large at H. In four cells of amorphous InGaZnO₄, semicore potentials raised In's by 10%, Ga's by 9% and Zn's by 4%. No value here is corrected for that. In five defects' cells with the usual potentials, a cutoff of 600 eV or four k-points moved an element's in r²SCAN by under 1% on average. No larger cell was tried, and no second code has repeated a film.", "lab_check": "Against seven measured couplings of Zn, Ga and O in crystalline oxides and hydroxides, r²SCAN's median miss was 20%, which misses our bar of 15%, LAK's 20% and HSE06's 18%. r²SCAN's were 20 to 26% too small at three Ga, 43% at the one Zn, and up to 17% too large at three O. With semicore potentials, which we tried afterwards, its median miss was 18%. We found none at In or H, or in a film.", "series": "Quadrupole couplings: added H atoms in amorphous In–Ga–Zn oxide (In:Ga:Zn = 3:1:1)", "cell": {"name": "cell 5, site 126", "atoms_with_no_defect": "In42 Ga14 Zn14 O98", "side_Å": 13.07, "film's_density_g/cm³": 6.27}, "charge": "+1", "hydrogen_is": "a hydroxyl", "atoms_within_4_Å_of_the_defect_or_described_below,_by_their_numbers_in_this_cell,_xyz_in_Å": "H 168: 0.00 0.00 0.00; O 126: -0.87 0.44 0.18; O 120: 1.32 -0.90 -0.40; Zn 63: 0.80 0.00 -2.10; In 37: -0.01 1.78 1.68; In 36: -2.19 -0.97 -0.88; Ga 50: 0.29 -2.51 -0.49; O 129: -0.52 -1.46 -2.08; O 118: 0.24 1.88 -1.93; O 116: 1.86 2.02 0.64; In 26: 2.77 0.03 0.68; O 134: 0.19 0.01 2.90; In 0: -1.83 2.30 -1.06; O 132: -1.53 -2.79 -0.01; Ga 55: 1.36 2.99 -0.85; O 145: -0.45 3.38 0.17; O 151: -3.49 0.44 0.02; O 162: 1.04 -3.22 1.16; O 130: -2.66 0.86 -2.35; O 135: -2.18 1.73 2.43; O 113: 2.81 0.83 2.63", "nuclei": [{"nucleus": "²H of atom 168", "is": "a hydroxyl's H", "neighbours_(and_how_many_O_each_metal_has)": "nearest O at 0.994 and 1.65 Å; its O has In at 2.18 Å (6 O), In at 2.21 Å (6 O), In at 2.44 Å (6 O)", "C_Q_MHz": {"r²SCAN": 0.199, "LAK": 0.197, "HSE06": 0.2}, "η": {"r²SCAN": 0.13, "LAK": 0.13, "HSE06": 0.12}}, {"nucleus": "¹⁷O of atom 126", "is": "a hydroxyl's O", "neighbours_(and_how_many_O_each_metal_has)": "In at 2.18 Å (6 O), In at 2.21 Å (6 O), In at 2.44 Å (6 O); H at 0.994 Å", "from_the_defect_Å": 0.99, "in_the_perfect_film": "In at 2.09 Å (6 O), In at 2.12 Å (6 O), In at 2.15 Å (6 O)", "moved_from_there_Å": 0.29, "in_the_perfect_film_in_r²SCAN": {"C_Q_MHz": 4.72, "η": 0.63}, "C_Q_MHz": {"r²SCAN": 5.32, "LAK": 5.22, "HSE06": 5.46}, "η": {"r²SCAN": 0.69, "LAK": 0.86, "HSE06": 0.65}}, {"nucleus": "¹¹⁵In of atom 0", "is": "the most changed metal within 4 Å", "neighbours": "O at 2.11, 2.14, 2.16, 2.21, 2.28 and 2.44 Å; nearest metal Ga at 3.15 Å", "from_the_defect_Å": 3.12, "in_the_perfect_film": "O at 2.15, 2.15, 2.16, 2.18, 2.24 and 2.27 Å; nearest metal Ga at 3.17 Å", "moved_from_there_Å": 0.08, "in_the_perfect_film_in_r²SCAN": {"C_Q_MHz": 203, "η": 0.38}, "C_Q_MHz": {"r²SCAN": -219, "LAK": -218, "HSE06": -230}, "η": {"r²SCAN": 0.58, "LAK": 0.57, "HSE06": 0.57}}], "other_atoms_within_4_Å": {"columns": "the atom (and its neighbours), its distance from the defect in Å, C_Q in MHz in the perfect film in r²SCAN, the same here in r²SCAN, LAK and HSE06, and η here in r²SCAN", "rows": ["O 120 (InGaZn) 1.65 -5.19 -4.41 -4.10 -4.66 0.77", "Zn 63 (4 O) 2.25 16.9 21.4 21.8 21.7 0.73", "In 37 (6 O) 2.45 -203 166 164 173 0.62", "In 36 (6 O) 2.56 244 199 196 -209 0.99", "Ga 50 (5 O) 2.58 -12.5 -7.6 -7.6 -7.9 0.77", "O 129 (InGaZn2) 2.59 -2.07 -1.77 -1.66 -1.85 0.39", "O 118 (InGaZn2) 2.71 2.51 2.06 2.02 2.03 0.35", "O 116 (In2Ga2) 2.82 -1.74 -1.80 -1.70 -1.91 0.44", "In 26 (5 O) 2.86 -201 156 154 166 0.81", "O 134 (In2Ga) 2.91 3.56 3.84 3.46 4.12 0.22", "O 132 (In2Ga) 3.18 5.59 5.74 5.32 6.00 0.60", "Ga 55 (5 O) 3.40 -6.7 -9.2 -9.2 -9.5 0.90", "O 145 (In3Ga) 3.42 2.74 -2.65 -2.49 -2.82 0.88", "O 151 (In2Ga) 3.52 4.46 3.45 3.19 3.66 0.78", "O 162 (In2Ga) 3.57 4.94 4.94 4.58 5.19 0.49", "O 130 (In3Ga) 3.65 3.59 -3.43 -3.22 -3.58 0.84", "O 135 (In3Ga) 3.69 3.31 3.19 2.94 3.36 0.73", "O 113 (InGa2) 3.94 5.61 5.68 5.42 5.87 0.40"]}, "run_times": ["r²SCAN ground state, with core levels and field gradients, in VASP, 2 runs (168 to 169 atoms): 698 to 1,169 s each on 16 vCPUs (AMD EPYC, Intel Xeon).", "LAK ground state, with core levels and field gradients, in VASP (169 atoms): 783 s on 16 vCPUs (Intel Xeon).", "HSE06 ground state, with core levels and field gradients, in VASP (169 atoms): 4,529 s on 16 vCPUs (Intel Xeon)."]}